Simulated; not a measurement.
{"formula": "La9InGe3S21", "space_group": "R3", "property": "relaxed structure and formation energy", "method": {"name": "r²SCAN", "program": "dft", "known_error": "On compounds other than oxides and halides in our tests, it missed measured formation enthalpies by 0.06 eV per atom and volumes by 1.6% on average. Its competing phases and elements may have used any of our builds. Put on one zero, their energies agreed within 0.13 meV per atom in nine of ten, but about one magnetic run in fifty ended in another state."}, "notes": ["A learned potential took the relaxation's first steps, and DFT finished it. No distortion of lower symmetry was looked for, except any that an order of spins or orbitals brings, so the crystal may be unstable against one.", "The hull is built from a list of measured and predicted phases of these elements, in the same method. Most of those were relaxed by a learned potential and then loosely by DFT, which in a few left the potential's cell as it was.", "A label such as La1 counts that element's sites, in the structure's order.", "Our list of phases has no other structure of this formula, so none was compared.", "The gap in r²SCAN is typically 20 to 30% too narrow, by our tests."], "caution": "Some of these results are doubtful; see the notes after them.", "values": {"formation_energy_eV_per_atom": -1.887, "energy_above_hull_meV_per_atom": 0, "cohesive_energy_eV_per_atom": 5.17, "band_gap_eV": 2.35, "density_g_per_cm3": 4.55, "volume_Å3_per_atom": 24.24, "magnetic_order": "none", "dimensions_of_bonding": 3, "is_polar": true, "nearest_neighbours_Å": {"Ge–S": 2.18, "In–S": 2.63, "La–S": 2.83}, "neighbours": {"La1, La2, La3, La4 and La6": "8 S at 2.83 to 3.23 Å", "La5": "8 S at 2.93 to 3.21 Å", "In1 and In2": "6 S at 2.63 to 2.66 Å [InS₆ octahedron, angles 85 to 95°]", "Ge1 and Ge2": "4 S at 2.18 to 2.23 Å [GeS₄ tetrahedron, angles 103 to 115°]", "S1, S2, S3, S6, S7, S9, S10 and S11": "1 Ge at 2.18 to 2.23 Å and 3 La at 2.90 to 3.17 Å", "S4, S5, S12 and S13": "1 In at 2.63 to 2.66 Å and 4 La at 2.92 to 3.23 Å", "S8 and S14": "4 La at 2.83 to 3.08 Å"}, "shortest_distances_of_other_pairs_Å": {"La–In": 3.63, "La–Ge": 3.68}, "lowest_mixture_of_other_formulas": [{"formula": "La2GeS5", "space_group": "P2_1/c", "share_of_atoms": 0.706, "formation_energy_eV_per_atom": -1.771, "structure_is_from": "the Materials Project"}, {"formula": "La3InS6", "space_group": "P2_12_12", "share_of_atoms": 0.294, "formation_energy_eV_per_atom": -2.094, "structure_is_from": "the Materials Project"}], "energy_above_that_mixture_meV_per_atom": -21}, "structure": {"cell": {"a": 18.019, "c": 17.584}, "sites": [["La", "9b", 0.0325, 0.1988, 0], ["La", "9b", 0.0353, 0.1878, 0.6625], ["La", "9b", 0.038, 0.2011, 0.3248], ["La", "9b", 0.1681, 0.7014, 0.4922], ["La", "9b", 0.1697, 0.7037, 0.1656], ["La", "9b", 0.1802, 0.7011, 0.8296], ["In", "3a", 0, 0, 0.4074], ["In", "3a", 0, 0, 0.9075], ["Ge", "9b", 0.0005, 0.6697, 0.0238], ["Ge", "9b", 0.0038, 0.3345, 0.5238], ["S", "9b", 0.0056, 0.6691, 0.8998], ["S", "9b", 0.0068, 0.3385, 0.3998], ["S", "9b", 0.0163, 0.5611, 0.4065], ["S", "9b", 0.0245, 0.1346, 0.4855], ["S", "9b", 0.0242, 0.1354, 0.8276], ["S", "9b", 0.025, 0.566, 0.7411], ["S", "9b", 0.0248, 0.5695, 0.0733], ["S", "9b", 0.0267, 0.1464, 0.1583], ["S", "9b", 0.121, 0.3529, 0.9077], ["S", "9b", 0.1234, 0.3607, 0.239], ["S", "9b", 0.1247, 0.3521, 0.5743], ["S", "9b", 0.1335, 0.1117, 0.9861], ["S", "9b", 0.1362, 0.1092, 0.3272], ["S", "9b", 0.1472, 0.1202, 0.6579]], "relaxed_in": "r²SCAN", "before_relaxation": {"source": "a guess, made by putting other elements into another crystal's structure, and relaxing or resizing it with learned potentials", "space_group": "R3", "cell": {"a": 18.066, "c": 17.497}, "sites": [["La", "9b", 0.0335, 0.1992, 0], ["La", "9b", 0.0366, 0.1881, 0.6623], ["La", "9b", 0.0398, 0.2018, 0.3241], ["La", "9b", 0.1692, 0.703, 0.4915], ["La", "9b", 0.1704, 0.7047, 0.1652], ["La", "9b", 0.181, 0.7024, 0.8292], ["In", "3a", 0, 0, 0.4072], ["In", "3a", 0, 0, 0.9078], ["Ge", "9b", 0.0007, 0.6701, 0.0234], ["Ge", "9b", 0.0043, 0.3346, 0.5235], ["S", "9b", 0.006, 0.6696, 0.8989], ["S", "9b", 0.0077, 0.339, 0.399], ["S", "9b", 0.0169, 0.5619, 0.4065], ["S", "9b", 0.0253, 0.1349, 0.4851], ["S", "9b", 0.0254, 0.1358, 0.8284], ["S", "9b", 0.0255, 0.5664, 0.7413], ["S", "9b", 0.0256, 0.5704, 0.073], ["S", "9b", 0.0276, 0.1465, 0.1583], ["S", "9b", 0.1204, 0.3531, 0.9079], ["S", "9b", 0.1233, 0.3615, 0.2386], ["S", "9b", 0.125, 0.3524, 0.5745], ["S", "9b", 0.1338, 0.1113, 0.9861], ["S", "9b", 0.1366, 0.1084, 0.3276], ["S", "9b", 0.147, 0.1191, 0.658]]}}, "notes_on_the_results": {"notes": ["Through their 8 S, La1 and La3 to La5 each share faces with 2 La and 1 In, edges with 4 La and 1 Ge, and corners with 6 La and 2 Ge. Through their 8 S, La2 and La6 each share faces with 2 La, edges with 4 La and 1 Ge, and corners with 6 La, 2 In and 2 Ge. Through its 6 S, each In shares faces with 6 La, and corners with 6 La. Through its 4 S, each Ge shares edges with 3 La, and corners with 6 La.", "The formation energy is relative to double hcp La, tetragonal In, diamond Ge and orthorhombic S₈.", "The relaxed crystal is itself among the listed phases, one built by analogy with a form of La₉InSi₃S₂₁.", "No moments survive from a start with parallel spins.", "Whether the band gap is direct is left open, since the calculated cell is nearly 3 copies of a smaller one, whose bands it folds together."]}, "run_times": {"relaxation_and_ground_state": ["The learned potential PET-MAD, first guess at the structure, which DFT may not use (68 atoms): 21 s on 4 vCPUs (AMD EPYC).", "r²SCAN single point, 2 runs (68 atoms): 26 s (28 k-points) and 60 s (2×2×2 k-mesh, spin-polarised) on 16 vCPUs.", "r²SCAN relaxation (68 atoms, 2×2×2 k-mesh, 6 steps): 23 s on 16 vCPUs (AMD EPYC).", "r²SCAN single point with band energies, 2 runs (68 atoms, 2×2×2 k-mesh): 70 s (bands at 29 k-points) and 1.9 min (bands at 34 k-points) on 16 vCPUs (AMD EPYC).", "Together these used 80 vCPU-minutes."]}}